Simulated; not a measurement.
{"formula": "In4AsP3", "space_group": "P-43m", "property": "point defect", "of": {"defect": "P vacancy"}, "method": {"name": "HSE06 supercell at one k-point, with the atoms relaxed from where r²SCAN+rVV10 left them after a search in PBEsol, and corrected for its size, with r²SCAN+rVV10's changes of energy in a larger supercell of 96 atoms", "program": "VASP 6.6.1, with our DFT code for the band gap and the permittivities, and pydefect 0.10.1 for the correction", "known_error": "Seven anion vacancies' levels were 0.5 eV from measured ones on average; those tests had no larger supercell and no relaxation in the hybrid."}, "notes": ["Charges from +3 to −3 were calculated, in a supercell of 48 atoms whose images lie 10.3 Å apart. There, at one mean-value k-point, away from Γ, VASP relaxed 21 defect structures with PBEsol, and then, with r²SCAN+rVV10, the best at each charge that the defect held. A relaxation stops, often at its first step in the second functional, once it is predicted to gain under 4 meV more in the first or 8 meV in the second, and that gain is counted. One that runs out of steps may have up to 50 meV left. The size correction (after Kumagai and Oba) uses a static permittivity of 13.1."], "caution": "Some of these results are doubtful; see the notes after them.", "structure": {"cell": {"a": 5.934}, "sites": [["In", "4e", 0.2539, 0.2539, 0.2539], ["As", "1a", 0, 0, 0], ["P", "3c", 0, 0.5, 0.5]], "relaxed_in": "r²SCAN+rVV10", "starting_structure": "an ordered model of a disordered alloy, made by putting other elements into a structure from the Materials Project or the Crystallography Open Database and relaxing it with the learned potential PET-OMat"}, "values": {"host_band_gap_eV": 1.14, "stable_charges": [3, 1, -1], "transition_levels": [{"charges": "+3/+1", "above_valence_band_eV": 0.18, "below_conduction_band_eV": 0.96}, {"charges": "+1/-1", "above_valence_band_eV": 0.84, "below_conduction_band_eV": 0.3}]}, "ground_state": {"method": "r²SCAN+rVV10", "program": "our DFT code", "energy_above_hull_meV_per_atom": 4, "magnetic_order": "none"}, "notes_on_the_results": {"notes": ["VASP then relaxed the perfect cell and seven of the defect's structures in HSE06, on the same lattice but without dispersion forces. The perfect cell's atoms hardly moved. The valence-band top is the perfect cell's highest level, moved by r²SCAN's step from its k-point to the true top, and the gap of 1.1 eV is HSE06's by our DFT code.", "With r²SCAN+rVV10, VASP also relaxed the states that are stable or nearly so in a larger supercell, of 96 atoms whose images lie 14.5 Å apart, and corrected them likewise. That changed their energies by −0.02 eV at +3, −0.05 eV at +2, −0.07 eV at +1, −0.08 eV at 0 and 0.00 eV at −1. HSE06 wasn't run in that cell, and its energies at those charges are given the same changes.", "As the Fermi level rises through the gap, the defect's charge goes from +3 to +1, then −1. (+3/+1) lies 0.18 eV above the valence-band top and 0.96 eV below the conduction-band bottom. It takes more than one electron at once (negative U), and there the charge +2 lies 0.28 eV higher. (+1/−1) lies 0.84 eV above the valence-band top and 0.30 eV below the conduction-band bottom. It takes more than one electron at once (negative U), and there the charge 0 lies 0.18 eV higher.", "Counting from the valence-band top, the study from r²SCAN+rVV10's energies, in the same gap, has (+1/−1) at 0.68 eV.", "At a charge of +3, its 4 nearest In (at first 2.56 Å away) move about 0.6 Å outwards. At a charge of +1, its 4 nearest In (at first 2.56 Å away) move by up to 0.5 Å outwards and 0.4 Å inwards. At a charge of −1, its 4 nearest In (at first 2.56 Å away) move about 0.3 Å inwards.", "The defect's own relaxation in HSE06 gained 0.01 eV at +3, 0.01 eV at +2, 0.01 eV at +1, 0.02 eV at 0, 0.00 eV at −1, 0.00 eV at −2 and 0.00 eV at −3.", "The following capture's numbers are only for information, and aren't settled, since one of its two states isn't counted as stable. At a charge of −1 the defect can capture a hole from the valence-band top, which frees 0.66 eV. The atoms then move, by 4.6 amu^½ Å in mass-weighted distance, and give 0.29 eV to phonons, so the emission peaks at 0.37 eV. Of that relaxation, 0.03 eV is the correction for the cell's size, mostly for the ions' polarisation beyond it. The motion and its forces are only those within the cell. By the forces that set off that motion, the phonons' mean energy is 17 meV, and so the Huang–Rhys factor is 17. That makes the band 0.17 eV wide at half its height in the cold, and 0.29 eV at 300 K. The two states' parabolas cross 0.12 eV up, which is the classical barrier to capture without light. Any error in HSE06's gap passes into these energies. This capture is at the level (0/−1), 0.66 eV above the valence-band top and 0.48 eV below the conduction-band bottom. That isn't among the levels above, since the state at a charge of 0 misses being stable by 0.18 eV where it comes nearest. In that state, with one unpaired electron and 46% of the atoms' spin on four In, its 4 nearest In (at first 2.56 Å away) move about 0.25 Å inwards.", "That near the valence-band top, and at so high a charge, (+3/+1) may not lie in the gap at all, given the error of the correction for the cell's size.", "The remaining notes are on the crystal's structure and ground state.", "At its size, the gap in r²SCAN+rVV10 is typically 20 to 40% too narrow, by our tests, and can be under half the real one."]}, "run_times": {"this_property": ["Our DFT code, r²SCAN single point, 2 runs (8 atoms): 5 s (54 k-points) and 9 s (256 k-points) on 4 vCPUs (AMD EPYC).", "Our DFT code, r²SCAN single point with band energies, 3 runs (8 atoms): from 7 s (108 k-points, bands at 3 k-points) to 14 s (108 k-points, bands at 51 k-points) on 4 vCPUs (AMD EPYC), summing to 28 s.", "Our DFT code, HSE06 single point (8 atoms, 5×5×5 k-mesh): 20 s on 16 vCPUs (AMD EPYC).", "Our DFT code, r²SCAN DFPT Γ-point phonons, permittivity and Born charges with their ground state (8 atoms, 108 k-points, 108-point k-mesh for the density and further k-points of its own for the field's response): 34 s on 16 vCPUs (AMD EPYC).", "pydefect, finite-size charge corrections, 35 runs: 2 to 3 s each on 4 vCPUs, summing to 75 s.", "Its runs, timed or not, include those on the perfect crystal, and the semilocal search for the defect's structures."]}}